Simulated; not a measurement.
{"formula": "Mg3BiN", "space_group": "Pm-3m", "property": "point defect", "of": {"defect": "Al on Mg's site"}, "method": {"name": "r²SCAN supercell at one k-point, searched from several starting structures in PBEsol, corrected for its size, and set against HSE06's band edges", "program": "VASP 6.6.1, with our DFT code for the band edges and the permittivity, and pydefect 0.10.1 for the correction"}, "notes": ["Charges from +1 to −1 were calculated, in a supercell of 50 atoms whose images lie 9.8 Å apart. There, at one mean-value k-point, away from Γ, VASP relaxed ten defect structures with PBEsol, and then, with r²SCAN, the best at each charge that the defect held. A relaxation stops, often at its first step in the second functional, once it is predicted to gain under 4 meV more in the first or 8 meV in the second, and that gain is counted. One that runs out of steps may have up to 50 meV left. The size correction (after Kumagai and Oba) uses a static permittivity of 27.", "N₂ is taken as no richer than at 1000 K and 1 bar, and all else is at 0 K.", "Only the nearest neighbours are listed, so longer bonds may be left out.", "The remaining notes are on the crystal's structure and ground state.", "Without spin–orbit coupling, the gap in r²SCAN of a compound of Pb, Bi or Po can be far wider than the real one, as it is in PbTe and Bi₂Te₃.", "With spin–orbit coupling a gap in r²SCAN is usually too narrow, so it needn't be nearer the real one than the gap without."], "caution": "Some of these results are doubtful; see the notes after them.", "structure": {"cell": {"a": 4.396}, "sites": [["Mg", "3c", 0, 0.5, 0.5], ["Bi", "1a", 0, 0, 0], ["N", "1b", 0.5, 0.5, 0.5]], "relaxed_in": "r²SCAN", "starting_structure": "a calculated one from the Open Quantum Materials Database"}, "values": {"host_band_gap_eV": 1.26, "stable_charges": [1, 0], "transition_levels": [{"charges": "+1/0", "above_valence_band_eV": 1.26, "below_conduction_band_eV": 0.0, "kind": "shallow donor"}], "formation_energy_with_fermi_level_at_valence_band_top_eV": {"+1": 1.18, "0": 2.44}, "formation_energy_with_fermi_level_in_mid_gap_eV": 1.81, "growth_for_these_energies": {"favours_the_defect": "most", "chemical_potentials_from_elements_at_0_K_eV": {"Al": -0.9, "Mg": 0.0}, "in_equilibrium_with": ["elemental Mg", "solid Mg₃Bi₂ from the Materials Project", "solid AlN from the Materials Project"]}}, "ground_state": {"method": "r²SCAN", "program": "our DFT code", "energy_above_hull_meV_per_atom": 0, "magnetic_order": "none"}, "notes_on_the_results": {"notes": ["Aligned by the mean electrostatic potential, HSE06's valence-band top lies 0.27 eV below r²SCAN's, and its conduction-band bottom 0.08 eV below r²SCAN's, whose gap is 1.07 eV with the supercell's settings. These values leave out spin–orbit coupling, which narrows the ground state's gap by 0.41 eV. Unless it is said below, a deep level stays put while those edges move, so its depth changes by that edge's shift.", "The level (+1/0) is shallow: no deeper state of its electron was found by a search that began in PBEsol, and a hydrogen-like model with a calculated band mass of 0.23 free-electron masses binds it by under 0.01 eV.", "At a charge of +1, it has 2 N at 1.93 Å and 4 Bi at 3.12 Å, where Mg had 2 N at 2.20 Å and 4 Bi at 3.11 Å.", "With the Fermi level at the valence-band top, the formation energy is 4.79 eV at a charge of −1. By these runs that charge is never stable, and in a larger cell the defect may not keep it."], "on_the_method": {"known_error": "Twenty donors' levels were 0.15 eV from measured ones on average, but the seven deeper than 0.1 eV were 0.4 off and the worst 1.4; formation energies were 0.5 eV off for Schottky and Frenkel pairs, nearly all in halides, and a like calculation of neutral oxygen vacancies was 0.8 eV off."}}, "run_times": {"this_property": ["Our DFT code, r²SCAN single point (5 atoms, 108 k-points): 5 s on 4 vCPUs (AMD EPYC).", "Our DFT code, HSE06 single point with band energies (5 atoms, 256 k-points, bands at 3 k-points): 24 s on 16 vCPUs (Intel Xeon).", "Our DFT code, r²SCAN single point with band energies (5 atoms, 256 k-points, bands at 4 k-points): 8 s on 4 vCPUs (Intel Xeon).", "Our DFT code, r²SCAN DFPT Γ-point phonons, permittivity and Born charges with their ground state (5 atoms, 256 k-points, 2,048-point k-mesh for the density and further k-points of its own for the field's response): 2.0 min on 4 vCPUs (Intel Xeon).", "pydefect, finite-size charge corrections, 10 runs: 2 s each on 4 vCPUs (Intel Xeon), summing to 20 s.", "Its runs, timed or not, include those on the perfect crystal, and any on an element, but not those behind its hull of competing phases."]}}